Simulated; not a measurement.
{"formula": "Ba2AlSbO6", "space_group": "Fm-3m", "property": "band gap", "method": {"name": "HSE06, without phonons or spin–orbit coupling, but for the values that name the coupling", "program": "dft", "known_error": "In our tests on 31 oxides and halides of Zn, Cd, Ga, In, Ge, Sn or Sb, HSE06's gap was nearly always narrower than the measured one, by 0.55 eV on average."}, "notes": ["The change that spin–orbit coupling makes to the gap is from HSE06 made self-consistent with it."], "values": {"band_gap_eV": 3.27, "gap_type": "direct", "valence_top_at": "Γ", "conduction_bottom_at": "Γ", "least_direct_gap_eV": 3.27, "band_gap_with_spin_orbit_eV": 3.26, "least_direct_gap_with_spin_orbit_eV": 3.26}, "structure": {"cell": {"a": 7.971}, "sites": [["Ba", "8c", 0.25, 0.25, 0.25], ["Al", "4a", 0, 0, 0], ["Sb", "4b", 0.5, 0.5, 0.5], ["O", "24e", 0.2477, 0, 0]], "relaxed_in": "r²SCAN", "starting_structure": "a calculated one from the Alexandria database"}, "ground_state": {"method": "r²SCAN", "program": "dft", "energy_above_hull_meV_per_atom": 14, "band_gap_eV": 2.3, "band_gap_with_spin_orbit_eV": 2.3, "magnetic_order": "none"}, "notes_on_the_results": {"notes": ["The remaining notes are on the crystal's structure and ground state.", "Another structure of this formula, one from our own calculations in space group R-3m, lies 9 meV per atom below the crystal."]}, "run_times": {"this_property": ["HSE06 single point, 2 runs (10 atoms): 7 s (3×3×3 k-mesh) and 8 s (4×4×4 k-mesh) on 16 vCPUs (AMD EPYC).", "HSE06+SOC single point (10 atoms, 3×3×3 k-mesh): 17 s on 16 vCPUs (AMD EPYC).", "Together these used 8.5 vCPU-minutes."]}}